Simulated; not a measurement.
{"formula": "SrRh2Zn3", "space_group": "Cmcm", "property": "orbital make-up of the electronic states", "method": {"name": "r²SCAN, with Löwdin's projections of the states", "program": "our DFT code", "known_error": "In our tests on 61 crystals, our DFT code and VASP agreed within 0.05 eV on a centre and 1 point on a share nine times in ten, but another choice of orbitals often changes a share by 10 to 60% of itself, and typically moves a centre by 0.1 eV, or by 0.3 for an early metal's d and 0.7 for a metal's p."}, "notes": ["Our DFT code projects the states on free atoms' orbitals, made orthogonal by Löwdin's method, and our own script averages over energy, so counts and shares are approximate.", "A shell's centre is the mean energy of the middle 80% of its filled states, over all its element's atoms, and its marks are the means around their 10% and 90% points. Its count includes its share of the bonds, so a formally empty shell has one too.", "In our tests against measurement (in arXiv:1505.05245 and arXiv:2007.11150), r²SCAN put the d states of Zn and Cd 1.6 to 3.2 eV too high.", "Energies are from the Fermi level, and states are counted down to −12 eV, or −17 for Zn 3d. A shell may have gaps between its marks, so its centre is a mean and needn't be a level. Weight in a distant band can pull a mark far out, and the centre too.", "Densities of states are of both spins, and are converged to about 5%, except beside narrow peaks and in dips. Those at the Fermi level are averaged over about 0.1 eV, so beside a steep edge they take in its tail.", "The empty d shell of Sr is projected on for the shares, and not for the counts.", "The d shell of Sr is wide enough to take in part of the neighbours' states, so its weight at the Fermi level can be too high."], "caution": "Some of these results are doubtful; see the notes after them.", "values": {"filled_shells": {"Rh 4d": {"electrons_per_atom": 8.9, "centre_eV": -1.98, "lower_mark_eV": -4.0, "upper_mark_eV": -0.7}, "Zn 3d": {"electrons_per_atom": 10.0, "centre_eV": -7.09, "lower_mark_eV": -7.5, "upper_mark_eV": -6.7}}, "states_at_the_fermi_level_per_eV_per_atom": 0.36, "mean_states_per_eV_per_atom_in_ranges_from_the_fermi_level": {"−1.5 to 0 eV": 0.87, "−0.3 to 0 eV": 0.39, "0 to 0.3 eV": 0.32, "0 to 1.5 eV": 0.4}, "shares_at_the_fermi_level_percent": {"Rh 4d": 38, "Sr 4d": 20, "Zn 3d": 2, "the rest": 40}, "states_at_the_fermi_level_per_eV_per_atom_of_its_element": {"Sr 4d": 0.42, "Rh 4d": 0.41, "Zn 3d": 0.012}}, "structure": {"cell": {"a": 9.743, "b": 7.893, "c": 5.768}, "sites": [["Sr", "4c", 0, 0.1601, 0.25], ["Rh", "8e", 0.2912, 0, 0], ["Zn", "4c", 0, 0.5517, 0.25], ["Zn", "8g", 0.196, 0.7698, 0.25]], "relaxed_in": "r²SCAN", "starting_structure": "a calculated one from the Alexandria database"}, "ground_state": {"method": "r²SCAN", "program": "our DFT code", "energy_above_hull_meV_per_atom": 0, "magnetic_order": "none"}, "notes_on_the_results": {"notes": ["Within 1.5 eV of the Fermi level the density of states, per eV and atom and averaged over about 0.1 eV, is highest (1.47) at −1.25 eV. Within 1.5 eV of the Fermi level it is lowest (0.30) at +0.20 eV.", "The rest of the states lies in shells that aren't named, such as most elements' outer s, or in no orbital, as between the atoms. At the Fermi level it is so large that the named shells are a poor description. Most metals' empty p shells aren't projected on, so their neighbours' counts and shares take in part of that weight.", "The remaining notes are on the crystal's structure and ground state.", "Learned potentials relaxed some other structures of this formula and put them higher, and DFT didn't calculate them, so one may still be lower."]}, "run_times": {"this_property": ["Our DFT code, r²SCAN single point with density of states, 2 runs (12 atoms, 6×6×6 k-mesh, 1,452-point k-mesh for the density of states): 32 to 37 s each on 16 vCPUs (AMD EPYC).", "Of these, the runs added for the analysis of the shells (methods run: r²SCAN) used 9.9 vCPU-minutes.", "Of these, the runs added for the analysis of the Fermi level (methods run: r²SCAN) used 8.5 vCPU-minutes.", "A calculation may also rest on runs that weren't added for it."]}}